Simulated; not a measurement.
{"formula": "CrSnMoO6", "space_group": "P4_2nm", "property": "lattice thermal conductivity", "of": {"temperature_K": 600}, "method": {"name": "the phonons' Boltzmann equation with three-phonon, four-phonon and isotope scattering but none by spins, and wave-like tunnelling between branches, on forces from r²SCAN+U", "program": "The DFT code, phono3py 4.13 and FourPhonon 1.3, with our own scripts for the force constants", "known_error": "In our test of r²SCAN near 300 K on 44 crystals that are bonded in three dimensions, it lay typically 13% above single crystals' measured values and 50% above polycrystals', and one in ten was off by a factor of 2. None of those was a metal or a magnet, or held hydrogen."}, "notes": ["Cr and Mo are ordered here on sites with like surroundings, over which a real sample may mix them at random. The conductivity is the ordered model's. Scattering by disorder is left out, so the disordered alloy's may be several times lower, above all where it mixes unlike masses.", "The conductivity is a mean over directions, for the perfect lattice as it is at 0 K, whether or not that survives to this temperature.", "The force constants were fitted to the forces in 78 randomly displaced supercells, with Born charges found by perturbation theory with PBEsol+U, on the crystal as relaxed in that, with a U of 2.8 eV on Cr and 4.38 eV on Mo.", "The forces are those of the ferromagnetic state that was calculated, at 0 K. Heat that the spins carry is left out, and so is their scattering of phonons. That scattering would lower the lattice's part, above all where the spins are disordered. In our test at 300 K, MnF₂, MnO and MnTe, and NiO and Fe₂O₃ with a U, came out at 0.7 to 1.4 times their measured conductivities, but Cr₂O₃ at 3.4 times.", "The strongest bonds set the cubic forces' share, which says little of a loosely held atom.", "The carriers' medians are weighted by the heat that each mode carries, and that of the free path needn't be the product of the other two. These medians follow whichever modes still carry the heat, so more scattering can raise them.", "Branches are counted from the lowest at each wavevector.", "The phonons' mesh has 405 wavevectors, and a listed mode's share of the heat is that of all its equivalent wavevectors together. The modes nearest Γ also stand for the longer waves that the mesh misses, so their shares, and those of the lowest frequencies, depend on the mesh.", "Tunnelling between branches is in the conductivity, and is left out of the shares of the heat and of the medians.", "The heat capacity and the diffusivity too are the vibrations' alone.", "Wavevectors q are in the reciprocal axes of the conventional cell.", "The values leave out spin–orbit coupling.", "The remaining notes are on the crystal's structure and ground state.", "The gap in r²SCAN+U may be too narrow, but a U on Mo or W can also open a gap in a crystal that is really a metal.", "r²SCAN+U can choose the wrong magnetic order, or give one to a crystal that really has none."], "caution": "The crystal's structure or ground state is in some doubt; see the notes after the results.", "structure": {"cell": {"a": 4.62, "c": 9.352}, "sites": [["Cr", "2a", 0, 0, 0], ["Sn", "2a", 0, 0, 0.3334], ["Mo", "2a", 0, 0, 0.6665], ["O", "4c", 0.1878, 0.1878, 0.8334], ["O", "4c", 0.1976, 0.1976, 0.5047], ["O", "4c", 0.2024, 0.2024, 0.1626]], "relaxed_in": "r²SCAN+U (U = 1 eV on Cr and 2.7 eV on Mo)", "starting_structure": "a calculated one from the Alexandria database"}, "values": {"conductivity_W_per_m_K": 10, "conductivity_by_axis_W_per_m_K": {"a": 9.8, "b": 9.8, "c": 11}, "isotopically_pure_conductivity_W_per_m_K": 10, "conductivity_in_100_nm_grains_W_per_m_K": 6.5, "frequency_below_which_heat_is_carried_in_100_nm_grains_cm-1": {"50%": 107, "90%": 275}, "percent_of_heat_by_the_lowest_three_branches_in_100_nm_grains": 58, "lattice_thermal_diffusivity_mm2_per_s": 3.0, "isochoric_heat_capacity_MJ_per_m3_K": 3.41, "heat_carriers": {"median_free_path_nm": 47, "median_speed_km_per_s": 4.0, "median_lifetime_ps": 10, "percent_of_heat_capacity_that_carries_half_the_heat": 0.6}, "frequency_below_which_heat_is_carried_cm-1": {"50%": 83, "90%": 225}, "percent_of_heat_by_frequency_cm-1": {"0 to 50": 21, "50 to 100": 42, "100 to 150": 19, "150 to 200": 6, "200 to 250": 4, "250 to 300": 3, "over 300": 5}, "percent_of_heat_by_branch": {"1": 31, "2": 19, "3": 22, "4": 5, "5": 7, "6": 2, "7 to 54": 15}, "modes_that_carry_the_most_heat": [{"branch": 3, "at": "q = (1/9, 0, 1/5)", "equivalent_wavevectors": 8, "frequency_cm-1": 84, "speed_km_per_s": 7.7, "lifetime_ps": 13, "percent_of_heat": 5.2}, {"branch": 3, "at": "q = (1/9, 0, 0)", "equivalent_wavevectors": 4, "frequency_cm-1": 55, "speed_km_per_s": 6.8, "lifetime_ps": 27, "percent_of_heat": 5.0}, {"branch": 3, "at": "q = (0, 0, 1/5)", "equivalent_wavevectors": 2, "frequency_cm-1": 61, "speed_km_per_s": 8.4, "lifetime_ps": 39, "percent_of_heat": 4.8}, {"branch": 1, "at": "q = (1/9, 0, 1/5)", "equivalent_wavevectors": 8, "frequency_cm-1": 43, "speed_km_per_s": 3.9, "lifetime_ps": 41, "percent_of_heat": 4.3}, {"branch": 1, "at": "q = (1/9, 0, 0)", "equivalent_wavevectors": 4, "frequency_cm-1": 35, "speed_km_per_s": 4.3, "lifetime_ps": 56, "percent_of_heat": 4.3}, {"branch": 1, "at": "q = (2/9, 1/9, 1/5)", "equivalent_wavevectors": 16, "frequency_cm-1": 68, "speed_km_per_s": 4.2, "lifetime_ps": 13, "percent_of_heat": 2.3}, {"branch": 1, "at": "q = (1/9, 1/9, 1/5)", "equivalent_wavevectors": 8, "frequency_cm-1": 44, "speed_km_per_s": 3.4, "lifetime_ps": 32, "percent_of_heat": 2.3}, {"branch": 2, "at": "q = (1/9, 0, 1/5)", "equivalent_wavevectors": 8, "frequency_cm-1": 56, "speed_km_per_s": 5.2, "lifetime_ps": 12, "percent_of_heat": 2.2}], "heat_capacity_weighted_anharmonic_linewidth_percent_of_frequency": 2.2, "cubic_forces_at_classical_thermal_displacements_percent_of_harmonic": 19, "four_phonon_percent_of_heat_carrying_phonons_scattering": 5, "tunnelling_percent_of_conductivity": 6}, "ground_state": {"method": "r²SCAN+U", "program": "dft", "energy_above_hull_meV_per_atom": 15, "magnetic_order": "ferromagnetic"}, "notes_on_the_results": {"notes": ["The conductivity would be 5% higher without four-phonon scattering, and unchanged in the relaxation-time approximation.", "Our own correction for the longest sound waves, which phono3py's mesh samples poorly, gives 15% of the conductivity.", "The grains' walls are taken to scatter every phonon. The conductivity in grains includes 0.57 W/(m K) of tunnelling, which was calculated again with the walls' scattering added to the modes' widths.", "Tunnelling isn't calculated again for the mean values without four-phonon scattering and with one isotope of each element, but is held at 0.57 W/(m K).", "By the fitted force constants, the lowest optical mode at Γ is 109 cm⁻¹, moving the atoms mostly perpendicular to c, with 63% of its kinetic energy on Sn and 30% on Mo; and the lowest mode of the waves that double the cell, at Z, is 70 cm⁻¹, moving the atoms mostly perpendicular to c, with 45% of its kinetic energy on Sn, 28% on Mo, 17% on O and 11% on Cr. A mode can be low because its atoms are heavy, so these shares needn't show which atom is held most loosely.", "A separate calculation of its harmonic spectrum, by frozen waves, found no imaginary mode at its own wavevectors.", "The remaining notes are on the crystal's structure and ground state.", "The gap depends on the magnetic order: on the k-points of the final runs in r²SCAN+U, an order with opposed spins at +1.6 meV per Cr or Mo atom has a gap about 0.4 eV wider than the given order's."]}, "run_times": {"this_property": ["Drawing of randomly displaced supercells: 3 s on 4 vCPUs (AMD EPYC).", "r²SCAN+U single point, 82 runs (spin-polarised): from 22 s (54 atoms, 12 k-points) to 2.8 min (90 atoms, 3×3×3 k-mesh) on 16 vCPUs, summing to 63 min.", "PBEsol+U single point, 5 runs (18 atoms, spin-polarised): from 12 s (32 k-points, light settings) to 28 s (192 k-points) on 4 vCPUs (AMD EPYC), summing to 83 s.", "PBEsol+U search for the lowest filling of the orbitals, 2 runs (18 atoms, 16 k-points, spin-polarised, light settings): 9 to 66 s each on 4 vCPUs (AMD EPYC).", "PBEsol+U relaxation (18 atoms, 75 k-points, spin-polarised, 5 steps): 26 s on 4 vCPUs (AMD EPYC).", "PBEsol+U single point with band energies (18 atoms, 192 k-points, bands at 60 k-points, spin-polarised): 22 s on 16 vCPUs (AMD EPYC).", "PBEsol+U single point with band energies (18 atoms, 192 k-points, bands at 18 k-points, spin-polarised): 32 s on 4 vCPUs (AMD EPYC).", "PBEsol+U DFPT permittivity and Born charges with their ground state (18 atoms, 128 k-points, further k-points of its own for the field's response, spin-polarised): 41 s on 16 vCPUs (AMD EPYC).", "phono3py and FourPhonon, phonon Boltzmann transport with three-phonon scattering and randomly sampled four-phonon processes, after a fit of force constants to given forces (18 atoms, 405 three-phonon q-points): 3.1 min on 16 vCPUs (AMD EPYC).", "Together these used 18 vCPU-hours."]}}